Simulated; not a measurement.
{"formula": "Pd5Zn2P", "space_group": "Pbam", "property": "optical response and colour of a metal", "method": {"name": "r²SCAN", "program": "dft", "known_error": "In our tests on 21 metals, its reflectance near 633 nm missed the measured one by 4 percentage points in the median, but by 19 to 28 in copper, TiN and AuAl₂, and in an earlier test by 38 in VN."}, "notes": ["The spectrum is that of independent particles, without local fields or spin–orbit coupling. The free electrons' damping isn't calculated, but taken as 0.1 eV. The transitions between bands are smeared by 0.1 eV, and their lifetimes, which would smooth peaks and dips, are left out.", "A reflectance is a flat surface's at normal incidence, and the colour is that of its mirror reflection in daylight. They and ε are means over polarisations. The film is free-standing and has that mean ε, and the sunlight is AM1.5G. The sphere is far smaller than the wavelength, and a value for a range is a mean over photon energy.", "The lowest plasmon is taken as the first energy at which ε₁ rises through zero with an ε₂ under 2, or under 5 if that zero is sharp."], "values": {"unscreened_plasma_energy_of_free_electrons_eV": 3.42, "least_unscreened_plasma_energy_over_polarisations_eV": 2.71, "polarisation_of_plasmon_and_onset": "along a", "lowest_plasmon_eV": null, "interband_onset_eV": null, "reflectance_percent": {"450 nm": 51, "550 nm": 58, "633 nm": 59, "650 nm": 59}, "permittivity_at_633_nm": {"ε1": -5.3, "ε2": 21}, "interband_ε2": {"0.5 eV": 50, "0.75 eV": 59, "1 eV": 41, "1.25 eV": 32, "1.5 eV": 27, "2 eV": 20, "3 eV": 11, "5 eV": 6.8}, "plasmonic_quality_−ε1/ε2_at_633_nm": 0.25, "colour_CIELAB": {"L*": 80, "a*": -2, "b*": 6, "C*": 6}, "sunlight_absorbed_by_an_opaque_piece_percent": 40, "daylight_through_a_10_nm_film_percent": 24, "width_of_hyperbolic_range_eV": 0.0, "absorption_of_a_small_sphere_in_water_um2_per_um3": {"400 to 700 nm": 18, "700 to 1350 nm": 4.8}, "mean_interband_ε2_from_800_to_2500_nm": 42}, "structure": {"cell": {"a": 5.626, "b": 10.239, "c": 3.959}, "sites": [["Pd", "2a", 0, 0, 0], ["Pd", "4g", 0.1107, 0.2792, 0], ["Pd", "4h", 0.1777, 0.5932, 0.5], ["Zn", "4h", 0.1186, 0.846, 0.5], ["P", "2c", 0, 0.5, 0]], "relaxed_in": "r²SCAN", "starting_structure": "a calculated one from the Alexandria database"}, "ground_state": {"method": "r²SCAN", "program": "dft", "energy_above_hull_meV_per_atom": 25, "magnetic_order": "none"}, "notes_on_the_results": {"notes": ["The free electrons' plasma energy is 3.42 eV (4.0 along a, 2.7 along b and 3.4 along c). The plasmon is given for light polarised along a, where the crystal conducts best. That polarisation's ε₁ first rises through zero at 4.07 eV, but with an ε₂ of 6.8 that is too damped to count as a plasmon. That polarisation has no plasmon up to 24 eV.", "For light polarised along a, the ε₂ of the transitions between bands is already over 1 at 0.3 eV, the lowest energy that is looked at, so no onset is given.", "At 633 nm, by axis, ε is −2.0 + 17i along a, −9.6 + 27i along b and −4.2 + 18i along c. Depending on the polarisation, it reflects 54% along a, 66% along b and 57% along c, a contrast of 12 points.", "The absorption of a small sphere of it in water has no strong, clear peak between 0.5 and 5 eV, but rises to 61 μm² per μm³ by 5 eV. The sphere's plasmon needs ε₁ near −3.5 and a small ε₂.", "From 5.01 eV to 6.96 eV, ε₁ is negative for one polarisation and positive for another, and that is the widest of several such stretches. But to count as hyperbolic it has to be larger in size than ε₂ in both, and no such range is 0.05 eV wide. Within that stretch it comes nearest at 6.48 eV, where ε is 1.3 + 5.7i along a, 0.67 + 6.4i along b and −0.81 + 5.4i along c."]}, "run_times": {"this_property": ["r²SCAN single point with independent-particle optics (16 atoms, 288 k-points, 144-point k-mesh for the optics, 242 bands, k·p interpolation between the k-points): 2.4 min on 16 vCPUs (Intel Xeon)."]}}